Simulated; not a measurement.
{"fragment": "Ti(cyclo[CCHCHCHCH])(N(CH3)2)3", "formula": "TiC11H22N3", "face": "TiSi(210)", "about": "Part of a network of reactions for the thermal atomic layer deposition of TiSi on itself. The slab was cut from the crystal at rev-vdW-DF2's lattice (a = 6.520, b = 3.632, c = 4.994 Å), and is 8.2 Å thick, with its lowest 56% of atoms held and Si outermost. In rev-vdW-DF2 it had the lowest surface energy of 38 endings of 9 low-index faces that aren't polar, each in its smallest cell, at chemical potentials midway between those of the film's equilibria with its two neighbouring solids. In rev-vdW-DF2's tests of this slab with Cl, CO and an adatom, a finer k-mesh than the energies' moved an energy of adsorption by up to 0.005 eV (0.3%), a wider cell (where the site was the same) by 0.006 eV (0.4%), and more held layers by 0.03 eV (1.6%), where the percentages are of those energies' mean size.", "method": "Plane-wave PAW DFT. rev-vdW-DF2 made the structures and vibrations, from starts that learned potentials proposed, and r²SCAN+rVV10, optB88-vdW and RPBE are single points on those structures. optB88-vdW is close kin to rev-vdW-DF2, so their agreement shows little, and RPBE has no dispersion, so it binds large fragments too weakly. A star marks what is adsorbed. Each fragment is alone in its cell on a clean face, where a film that grows is crowded and rough. Energies are electronic, with no zero-point energy unless they say so. The slab is Ti64Si64, with its lowest 72 atoms held, in a cell of 1.95 nm² by 27.5 Å, with a dipole correction. Its k-mesh is 2×2 shifted for structures and 2×2 shifted for energies, which are extrapolated from a Gaussian smearing of 0.2 eV. Each energy had a search for lower electronic states. rev-vdW-DF2's also tested for a magnet, and the other methods have spin only where it found one. Free molecules and solids were relaxed in rev-vdW-DF2 too, in cells and meshes of their own, and each method has one cutoff for them and the slab. Atoms count as bonded within 1.22 times the sum of their covalent radii plus 0.1 Å, and hollows of different stacking aren't told apart. Wavenumbers are with the slab held still, so by the reduced mass the stretch of a bond to one of its atoms is too low, by up to about half where that atom is much the lighter.", "search": "The learned potential PET-MAD relaxed 112 starts, which were made by docking it at random sites. It then tried 96 changes to the lowest. Another learned potential relaxed 144 more starts. DFT relaxed 4 of the proposed structures.", "known_errors": ["Against 9 binding energies of H, O and small molecules on Ru, Rh and Ir, derived from measurements, the mean absolute error was 0.33 eV (29% of the mean size) in rev-vdW-DF2, 0.49 (43%) in r²SCAN+rVV10, 0.33 (29%) in optB88-vdW and 0.29 (25%) in RPBE. In rev-vdW-DF2, all of them were too strong. RPBE's error is mostly that of NH₃ and two alkanes, which it binds too weakly or not at all. In rev-vdW-DF2, 7 differences between them of over 0.2 eV (0.61 on average) were 25% off, and 100% had the right sign. So rev-vdW-DF2 missed our pass mark (0.2 eV and 25%, with differences under 50% off and 85% right in sign). Trends between faces are barely tested. No measured case had a halogen, a precursor or a large ligand, or was on Mo or a compound.", "In all 26 whole reactions that were checked against tabulated enthalpies (of metal halides, carbonyls and RuO₄), all four methods put the way from the gaseous precursor to the film too far uphill, by a mean 1.6 to 1.9 eV a molecule (47% to 57% of the mean size). Their spread doesn't show this error, and how it's shared among the steps is unknown.", "A random 75 early fragments were searched again, about three times as hard and from another seed. In rev-vdW-DF2 that found a state over 0.1 eV lower (3% of a mean formation energy) in 6 of them, by at most 0.8 eV. The larger ones among them had had about 50 to 65 starts on PET-MAD, where later ones have 112."], "first_starts_that_became_something_else_on_PET-MAD": {"Ti(cyclo[C(N(CH3)2)CHCHCHCH])(N(CH3)2)2*": 7, "Ti(cyclo[CCHCHCHCH])(N(CH3)2)2* + N(CH3)2*": 7, "Ti(cyclo[CCH(N(CH3)2)CHCHCH])(N(CH3)2)2*": 2, "Ti(N(CH3)2)3* + cyclo[CCHCHCHCH]*": 1}, "formation_energy_eV": {"reaction": "Ti(solid) + 11 CH4(g) + 3 NH3(g) → Ti(cyclo[CCHCHCHCH])(N(CH3)2)3* + 15.5 H2(g)", "rev-vdW-DF2": 7.27, "r²SCAN+rVV10": 8.57, "optB88-vdW": 6.94, "RPBE": 12.29, "range": "5.35 eV, 61% of their mean size (1.63 eV without RPBE)", "signs": "agree"}, "in_rev-vdW-DF2": {"bonded": "Ti to 1 Si and 1 Ti; N to 1 Ti; C to 1 Si and 1 Ti; C to 1 Ti (×4)", "bonds_to_the_slab_Å": {"Ti1–Si(s)": [2.62], "Ti1–Ti(s)": [3.15], "N24–Ti(s)": [2.2], "C29–Si(s)": [2.01], "C29–Ti(s)": [2.31], "C30–Ti(s)": [2.35], "C32–Ti(s)": [2.46], "C34–Ti(s)": [2.42], "C36–Ti(s)": [2.3]}, "own_bonds_Å": {"Ti1–N6": 1.95, "C2–N6": 1.45, "N6–C7": 1.46, "Ti1–N15": 1.92, "C11–N15": 1.45, "N15–C16": 1.46, "Ti1–N24": 2.05, "C20–N24": 1.48, "N24–C25": 1.48, "Ti1–C29": 2.27, "C29–C30": 1.45, "C30–C32": 1.41, "C32–C34": 1.42, "C29–C36": 1.46, "C34–C36": 1.42}, "bader_charge_e": -0.93, "bader_charges_e": {"Ti1": 1.82, "C2": 0.34, "N6": -1.09, "C7": 0.34, "C11": 0.32, "N15": -1.12, "C16": 0.31, "C20": 0.29, "N24": -1.17, "C25": 0.28, "C29": -0.82, "C30": -0.15, "C32": -0.1, "C34": -0.13, "C36": -0.24}, "work_function_eV": {"clean": 4.58, "with_it": 3.67}, "d_band_centre_of_the_bonded_atoms_when_clean_eV": 0.99, "largest_move_of_a_slab_atom_Å": 0.36, "wavenumbers_cm-1": "50 59 73 89 99 109 112 123 136 138 149 178 182 194 196 204 208 216 223 228 235 249 261 270 295 311 322 327 347 353 356 371 451 507 544 563 582 603 776 797 811 820 876 883 893 918 942 965 1008 1023 1032 1034 1040 1049 1054 1055 1079 1086 1092 1103 1111 1124 1125 1129 1191 1219 1227 1258 1313 1369 1372 1381 1387 1390 1392 1397 1405 1409 1411 1415 1422 1425 1428 1434 1437 1439 1444 1453 1455 2834 2847 2858 2862 2866 2883 2887 2888 2898 2899 2905 2921 2946 2993 3002 3003 3024 3030 3042 3120 3133 3141", "poses_and_their_eV_above_it_on_the_structures_mesh": [["Ti to 1 Si and 1 Ti; N to 1 Ti; C to 1 Si and 1 Ti; C to 1 Ti (×4)", 0.0], ["Ti to 2 Si and 1 Ti; N to 1 Ti (×2); C to 1 Si and 1 Ti; C to 2 Ti; H to 1 Ti; C to 1 Ti (×3)", 0.06]], "structure_Å": "Ti1 0.00 0.00 2.35; C2 1.83 -0.91 4.63; H3 1.61 -1.66 5.41; H4 2.34 -1.43 3.80; H5 2.55 -0.19 5.06; N6 0.63 -0.24 4.18; C7 -0.06 0.34 5.33; H8 -1.01 0.81 5.04; H9 -0.28 -0.44 6.08; H10 0.57 1.10 5.83; C11 -2.65 1.50 2.84; H12 -3.18 0.67 2.36; H13 -2.85 1.46 3.93; H14 -3.09 2.45 2.47; N15 -1.23 1.45 2.57; C16 -0.55 2.67 3.01; H17 -0.85 3.53 2.38; H18 0.54 2.55 2.95; H19 -0.81 2.91 4.06; C20 0.04 -2.90 2.66; H21 -0.34 -3.90 2.40; H22 1.07 -2.84 2.30; H23 0.03 -2.79 3.76; N24 -0.81 -1.86 2.03; C25 -2.15 -1.96 2.65; H26 -2.54 -2.99 2.53; H27 -2.10 -1.73 3.73; H28 -2.86 -1.29 2.15; C29 2.11 0.39 1.61; C30 2.84 1.57 2.02; H31 2.43 2.57 2.12; C32 4.17 1.22 2.30; H33 4.94 1.90 2.68; C34 4.37 -0.15 2.02; H35 5.29 -0.71 2.14; C36 3.12 -0.68 1.58; H37 2.90 -1.75 1.48; Ti(s) -0.70 -1.75 -0.17; Si(s) 1.03 0.07 -0.06; Ti(s) 3.63 0.85 -0.06"}, "notes_on_the_results": {"doubts": ["It has a ring that lies on the slab, and holds its Ti by only one carbon, so it's well on the way to splitting."]}, "run_times": ["a search for a fragment's poses with the learned potential PET-MAD (165 atoms): 2,038 s on 16 vCPUs (AMD EPYC).", "relaxations with a learned potential, and not DFT (165 atoms): 42 s on one shared H100.", "rev-vdW-DF2 relaxation of a slab, 5 runs (128 to 165 atoms): 98 to 774 s each on 16 vCPUs (AMD EPYC).", "rev-vdW-DF2 single point on a slab, with a search for lower electronic states, 4 runs (128 to 165 atoms): 168 to 828 s each on 16 vCPUs (AMD EPYC, Intel Xeon).", "r²SCAN+rVV10 single point on a slab, with a search for lower electronic states, 2 runs (128 to 165 atoms): 363 to 407 s each on 16 vCPUs (Intel Xeon).", "optB88-vdW single point on a slab, with a search for lower electronic states, 2 runs (128 to 165 atoms): 71 to 154 s each on 16 vCPUs (AMD EPYC, Intel Xeon).", "RPBE single point on a slab, with a search for lower electronic states, 2 runs (128 to 165 atoms): 49 to 110 s each on 16 vCPUs (AMD EPYC, Intel Xeon).", "rev-vdW-DF2 force constants of an adsorbate by finite differences in the DFT code, 7 runs (165 atoms): 1,058 to 4,436 s each on 16 vCPUs (AMD EPYC, Intel Xeon)."]}